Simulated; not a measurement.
{"formula": "SrCa5S6", "space_group": "C2/m", "property": "point defect", "of": {"defect": "N on S's site", "site": ["S", "8j", 0.2446, 0.3294, 0.746]}, "method": {"name": "HSE06 supercell at one k-point, with the atoms held where r²SCAN left them after a search in PBEsol, and corrected for its size, with a higher spin's energy counted from its closed shell's by a second code", "program": "VASP 6.6.1, with our DFT code for the band gap and the permittivities, our DFT code for the energy of a higher spin against its closed shell, and pydefect 0.10.1 for the correction", "known_error": "Only two deep acceptors' levels were checked, which were 0.06 and 0.13 eV deeper than measured. None of those checks against measurement had a state whose energy was counted from its closed shell's by a second code, as one is here."}, "notes": ["The remaining notes are on the crystal's structure and ground state.", "The gap in r²SCAN is typically 20 to 30% too narrow, by our tests."], "caution": "Some of these results are doubtful; see the notes after them.", "values": {"host_band_gap_eV": 3.42, "stable_charges": null, "transition_levels": [{"charges": "+3/+2", "above_valence_band_eV": null, "below_conduction_band_eV": null}, {"charges": "+2/0", "above_valence_band_eV": null, "below_conduction_band_eV": null}, {"charges": "0/-1", "above_valence_band_eV": 1.48, "below_conduction_band_eV": 1.94}]}, "structure": {"cell": {"a": 7.053, "b": 12.215, "c": 7.05, "beta": 109.49}, "sites": [["Sr", "2a", 0, 0, 0], ["Ca", "2d", 0, 0.5, 0.5], ["Ca", "4g", 0, 0.3331, 0], ["Ca", "4h", 0, 0.1664, 0.5], ["S", "4i", 0.2561, 0, 0.7447], ["S", "8j", 0.2446, 0.3294, 0.746]], "relaxed_in": "r²SCAN", "starting_structure": "a calculated one from the Alexandria database"}, "ground_state": {"method": "r²SCAN", "program": "our DFT code", "energy_above_hull_meV_per_atom": 10, "magnetic_order": "none"}, "notes_on_the_results": {"notes": ["Charges from +3 to −1 were calculated, in a supercell of 48 atoms whose images lie 10.8 Å apart. There, at one mean-value k-point, away from Γ, VASP relaxed 22 defect structures with PBEsol, and then, with r²SCAN, the best at each charge that the defect held. A relaxation stops, often at its first step in the second functional, once it is predicted to gain under 4 meV more in the first or 8 meV in the second, and that gain is counted. One that runs out of steps may have up to 50 meV left. The size correction (after Kumagai and Oba) uses a static permittivity of 11.0. Of two sites it is on the one that is lowest at a charge of −1, by 0.02 eV in PBEsol. Its other charges were started only there, and on another site its levels may differ.", "VASP then ran HSE06 on five of the defect's structures and on the perfect cell, with the atoms held. Those are the states that were stable in r²SCAN or might become so, and the hybrid hasn't tested any other charge. The valence-band top is the perfect cell's highest level, moved by r²SCAN's step from its k-point to the true top, and the gap of 3.4 eV is HSE06's by our DFT code.", "The level (0/−1) lies 1.48 eV above the valence-band top and 1.94 eV below the conduction-band bottom.", "At a charge of −1, it has 5 Ca at 2.49 to 2.59 Å and 1 Sr at 2.74 Å, where S had 5 Ca at 2.82 to 2.89 Å and 1 Sr at 2.94 Å. At a charge of 0, with one unpaired electron and 91% of the atoms' spin on one N, it has 1 Sr at 2.71 Å and 5 Ca at 2.71 to 2.81 Å, where S had 5 Ca at 2.82 to 2.89 Å and 1 Sr at 2.94 Å. At a charge of +2, with one unpaired electron and 80% of the atoms' spin on one N, it has 1 S at 1.68 Å and 2 Ca at 2.31 Å, where S had 5 Ca at 2.82 to 2.89 Å and 1 Sr at 2.94 Å (of which 1 Sr is now 4.75 Å away and 3 Ca are now 3.70 to 4.89 Å away), and lies 2.1 Å off the site. At a charge of +3, with two unpaired electrons and 81% of the atoms' spin on one N and one S, it has 1 S at 1.58 Å and 2 Ca at 2.43 Å, where S had 5 Ca at 2.82 to 2.89 Å and 1 Sr at 2.94 Å (of which 1 Sr is now 5.15 Å away and 3 Ca are now 3.98 to 5.28 Å away), and lies 2.5 Å off the site.", "Where a closed shell's last filled and first empty orbitals lay close in energy and were at least partly localised, our DFT code relaxed it in r²SCAN both without spin and as a triplet. For the charge of +3, where they lay 0.32 eV apart, the triplet was then relaxed in VASP too, and there it lies 0.47 eV lower than the closed shell, and so takes its place. Our DFT code then ran HSE06 on both spins, each held at its own structure in r²SCAN. The higher spin's energy is VASP's for the closed shell plus our DFT code's difference, and its atoms' spins are our DFT code's, by Hirshfeld's partition. In HSE06 the triplet at +3 is 0.52 eV lower than the closed shell, and takes its place. No state with opposed spins and no net moment was sought.", "Each charge's spin was chosen at a k-point that splits degenerate levels, and in PBEsol unless another came close there or a triplet was run as above, so a higher one may be the true one. At a charge of +2 and +3 it has moved so far that it is really an interstitial beside a vacancy. Only the nearest neighbours are listed, so longer bonds may be left out.", "HSE06 often makes so wide a gap too narrow, by a few tenths of an eV or, in the widest, by over 2 eV, so levels may lie further from one edge or both than is given, and one just inside the true gap may be missed.", "With two or more holes, this defect may have a lower structure than the search found, since the atoms around it can then bond or move in more ways than were tried. So the values that this is likeliest to change aren't given, and the others are for the structures that were found."]}, "run_times": {"this_property": ["Our DFT code, r²SCAN single point (12 atoms, 36 k-points): 7 s on 4 vCPUs (AMD EPYC).", "Our DFT code, HSE06 single point with band energies (12 atoms, 36 k-points, bands at 1 k-point): 30 s on 16 vCPUs (AMD EPYC).", "Our DFT code, r²SCAN single point with band energies (12 atoms, 4×4×4 k-mesh, bands at 4 k-points): 8 s on 4 vCPUs (AMD EPYC).", "Our DFT code, r²SCAN DFPT Γ-point phonons, permittivity and Born charges with their ground state (12 atoms, 36 k-points, further k-points of its own for the field's response): 26 s on 16 vCPUs (AMD EPYC).", "pydefect, finite-size charge corrections, 31 runs: 2 to 4 s each on 4 vCPUs, summing to 76 s.", "Our DFT code, r²SCAN relaxation of a supercell's atoms, to compare its spins, 2 runs (48 atoms, 1 k-point): 59 s (3 steps) and 2.4 min (spin-polarised, 4 steps) on 4 vCPUs (Intel Xeon).", "Our DFT code, HSE06 single point of a supercell, to compare its spins, 2 runs (48 atoms, 1 k-point): 4.2 min (spin-polarised) and 8.9 min on 4 vCPUs (Intel Xeon).", "Its runs, timed or not, include those on the perfect crystal, and the semilocal search for the defect's structures."]}}